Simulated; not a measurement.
{"formula": "Na3Co2SbO6", "space_group": "C2/m", "property": "effective masses", "method": {"name": "r²SCAN+U without spin–orbit coupling or phonons, as the bare bands' conductivity masses, averaged over each edge's carriers at 300 K", "program": "The DFT code and BoltzTraP2 26.3.1"}, "notes": ["A carrier's mass is the harmonic mean over directions.", "The distance to the next band is the least at one k-point, among the states within 0.1 eV of the edge.", "A density-of-states mass is that of one band with both spins which would hold as many carriers.", "The moments are held in their order, which a real crystal may have lost at 300 K. Another order, even of nearly the same energy, can halve or double a heavy mass.", "Values are capped at 50 mₑ. A heavier mass is only rough, and the interpolation's noise can make it far too light.", "These masses can depend strongly on the U, and with the same U two codes differed by a quarter in one of our tests. Real carriers in such a crystal may hop as small polarons, which are left out.", "Coordinates of k are in the reciprocal axes of the conventional cell.", "The remaining notes are on the crystal's structure and ground state.", "In our tests on oxides, the gap in r²SCAN with a U missed measured ones by 0.5 eV on average, and was about as often too wide as too narrow.", "r²SCAN+U can choose the wrong magnetic order, or give one to a crystal that really has none."], "caution": "Some of these results are doubtful; see the notes after them.", "values": {"electron_mass_mₑ": 0.47, "electron_masses_by_direction_mₑ": {"at 3° from a": 0.4, "along b": 0.41, "at 3° from the normal to the ab plane": 0.68}, "electron_density_of_states_mass_mₑ": 0.29, "effective_density_of_conduction_states_at_300_K_per_cm3": 4e+18, "conduction_bottom_at": "Γ", "distance_to_the_next_conduction_band_of_its_spin_eV": 1.0, "distance_to_the_conduction_bottom_of_the_other_spin_eV": 0.13, "hole_mass_mₑ": 14, "hole_masses_by_direction_mₑ": {"along a": 7.8, "along b": 12, "normal to the ab plane": "over 50"}, "hole_density_of_states_mass_mₑ": 14, "effective_density_of_valence_states_at_300_K_per_cm3": 1.4e+21, "valence_top_at": "zone-boundary point k = (0.5, 0.5, 0)", "distance_to_the_next_valence_band_of_its_spin_eV": 0.27, "distance_to_the_valence_top_of_the_other_spin_eV": 0.11}, "structure": {"cell": {"a": 5.376, "b": 9.295, "c": 5.617, "beta": 108.65}, "sites": [["Na", "2a", 0, 0, 0], ["Na", "4g", 0, 0.3261, 0], ["Co", "4h", 0, 0.1662, 0.5], ["Sb", "2d", 0, 0.5, 0.5], ["O", "4i", 0.2546, 0, 0.7052], ["O", "8j", 0.2259, 0.3426, 0.7061]], "relaxed_in": "r²SCAN+U (U = 2.3 eV on Co)", "starting_structure": "a calculated one from the Materials Project"}, "ground_state": {"method": "r²SCAN+U", "program": "dft", "energy_above_hull_meV_per_atom": 0, "magnetic_order": "ferromagnetic", "kind_of_order_is_decided_in_this_method": false}, "notes_on_the_results": {"notes": ["Holes, whose edge lies at the zone-boundary point k = (0.5, 0.5, 0): 7.81 mₑ along a, 11.9 along b and 230 normal to the ab plane, with a harmonic mean of 13.9. Their density-of-states mass, that of one band with both spins which would hold as many carriers as all their valleys do, is 14.3 mₑ. At the edge's own wavevector, the next band of its spin lies 0.55 eV lower. Among the states within 0.1 eV of the edge, that vertical distance falls to about 0.27 eV. The other spin's edge lies about 0.11 eV lower.", "The remaining notes are on the crystal's structure and ground state.", "The magnetic order is undecided, since the lowest states are too close to rank with confidence.", "The gap depends on the order: in r²SCAN+U and on the same k-points, another state, with opposed spins and no net moment, has a gap that is 0.05 eV wider."], "on_the_method": {"known_error": "We have no test on magnets or on bands as narrow as its holes', whose masses depend strongly on the functional and the U, and whose real carriers often hop as small polarons."}}, "run_times": {"this_property": ["r²SCAN+U single point with band energies, 5 runs (12 atoms, 288 k-points, spin-polarised): from 17 s (bands at 129 k-points) to 25 s (bands at 302 k-points) on 16 vCPUs (AMD EPYC), summing to 1.7 min.", "BoltzTraP2, band interpolation and Boltzmann transport (12 atoms, 7 bands, 515 irreducible k-points): 11 s on 4 vCPUs (AMD EPYC).", "Together these used 28 vCPU-minutes."]}}